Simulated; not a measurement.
{"title": "The residual resistivity of Rh (fcc) with Pd on sites of Rh, 25.0 for each 100 of all its sites", "composition, at.%": {"Rh": 75.0, "Pd": 25.0}, "the perfect crystal": "Rh (fcc), Fm-3m (225)", "series": ["The residual resistivity of Rh (fcc) with Pd on sites of Rh", "The residual resistivity of Rh (fcc) with defects, about 25 for each 100 of all the crystal's sites", "The residual resistivity of metals with Pd on sites of the host, about 25 for each 100 of all the crystal's sites"], "method": "The Kubo–Greenwood formula, summed by our own script on the levels and velocities of plane-wave PAW DFT in VASP 6.6.1, in r²SCAN, PBEsol and LDA, all on structures that PBEsol relaxed at 400 eV on 2×2×2 k-points. Each method has one self-consistent run on each cell, on 8 other inequivalent k-points, at 400 eV, with a Gaussian smearing of 0.1 eV and the PBE PAW datasets Rh and Pd. These cells have no spin, since PBEsol, begun with parallel moments, had kept none over 0.15 μB by the end of its relaxation, though its iterations can lose weak ones. A periodic cell conducts perfectly by itself, so each one's conductivity, as a mean over directions, was summed with an added scattering rate η of 0.1 to 0.5 eV (a Lorentzian's half width), and fitted to 1/(ρ + aη) + cη. The result is the cells' mean ρ, and the extrapolation is our own. The atoms are at rest, so it leaves out phonons, as well as grain boundaries, surfaces, spin–orbit coupling and localisation beyond the cell.", "structures found by": "Three supercells of different shapes each had 208 Rh sites. In each, 52 random Rh atoms were replaced by Pd. Each cell was shaken and relaxed on the learned potential PET-MAD, and PBEsol then relaxed its atoms and its cell. The disorder is frozen in, and wasn't annealed. We didn't calculate whether the crystal would hold so much, or would hold it in this form, so a real film may instead have other defects, clusters or a second phase.", "our tests": "We compared about 680 of our results with about 3 defects for each 100 sites, in PBEsol, with the dilute limit by another method and program, which they needn't match exactly. In hosts with ample carriers, about 530 defects with no spin gave a median of 0.99 times that limit, with four fifths between 0.78 and 1.22 times, and all between 0.3 and 2.5. Another 70 weak scatterers, whose limit is under 5 µΩ·cm, gave 0.8 to 2.3 times, and 34 that were run with spin 0.2 to 1.9. In semimetals and other hosts with few carriers, 46 gave 0.1 to 3.3 times. That leaves out the cases that we call unresolved and ten whose guests lay in another place, and no larger amount was compared. The functionals share these errors, so their spread is no bound on them.", "lab check": "This method narrowly passed its lab check on crystals. r²SCAN (or PBEsol, for three with moments) was off by a factor of 1.32 on average, where our limit for passing is 1.35, against the measured residual resistivities of 21 crystals with 2 to 26% of vacancies or solutes. It gave 0.6 to 1.3 times the measured value, but 3.5 times for one nitride whose perfect crystal is unstable. It put in the right order all ten pairs that differ only in amount, and whose measured values differ by over 20%. None had interstitials or exchanged atoms, and none was of NiAl, TiN, Ru, Mo, Rh or Ir.", "results": {"r²SCAN": {"the residual resistivity, in µΩ·cm": 13.8, "the same from each cell alone, µΩ·cm": [13.2, 13.4, 14.9], "the same from η of 0.2 to 0.6 eV, µΩ·cm": 14.4, "the same for the perfect crystal, which should give zero, µΩ·cm": 0.3, "states at the Fermi level, per eV and atom": 1.4, "the perfect crystal's states there": 1.1}, "PBEsol": {"the residual resistivity, in µΩ·cm": 13.0, "the same from each cell alone, µΩ·cm": [12.6, 12.4, 14.1], "the same from η of 0.2 to 0.6 eV, µΩ·cm": 13.6, "the same for the perfect crystal, which should give zero, µΩ·cm": 0.3, "states at the Fermi level, per eV and atom": 1.5, "the perfect crystal's states there": 1.2}, "LDA": {"the residual resistivity, in µΩ·cm": 12.9, "the same from each cell alone, µΩ·cm": [12.5, 12.3, 14.0], "the same from η of 0.2 to 0.6 eV, µΩ·cm": 13.5, "the same for the perfect crystal, which should give zero, µΩ·cm": 0.3, "states at the Fermi level, per eV and atom": 1.5, "the perfect crystal's states there": 1.2}}, "the methods' range, as % of their mean": 7, "the resistivity over the number of defects for each 100 of all the sites, µΩ·cm": {"r²SCAN": 0.55, "PBEsol": 0.52, "LDA": 0.52}, "each element's rough share of the states at the Fermi level within the atoms' spheres, in r²SCAN, %": {"Rh": 79, "Pd": 21}, "the relaxed cells, in PBEsol": {"density, g/cm³": 12.6, "the perfect crystal's density, g/cm³": 12.7, "swelling over the perfect crystal with as many sites, % by volume (unsure by 0.5 points or more)": 2.0, "the largest principal strain of any cell against the perfect crystal, at equal volumes, % (unsure by up to 2 points)": 0.1, "rms move of the atoms from their sites, Å": 0.03, "shortest and typical distance from an atom of the first element to the nearest of the second, Å": {"Pd–Pd": [2.67, 2.69], "Pd–Rh": [2.63, 2.67], "Rh–Rh": [2.61, 2.64]}}, "the first cell": {"vectors, Å": [[3.804, -9.495, 9.495], [3.798, -7.607, -11.403], [13.298, 5.697, 0.007]], "atoms, Å": [["Rh", 17.09, -3.8, -9.49], ["Rh", 17.1, -5.68, -7.6], ["Rh", 15.2, -11.43, -3.8], ["Rh", 17.1, -9.55, -3.82], ["Rh", 15.19, -13.3, -1.91], ["Rh", 17.11, -11.43, -1.91], ["Rh", 19.03, -9.54, -1.9], ["Rh", 11.38, -5.65, -9.5], ["Rh", 13.3, -3.79, -9.5], ["Rh", 15.21, -1.92, -9.5], ["Rh", 9.47, -9.53, -7.63], ["Rh", 13.33, -5.67, -7.6], ["Rh", 15.21, -3.81, -7.61], ["Rh", 9.49, -11.44, -5.72], ["Rh", 13.35, -7.62, -5.71], ["Rh", 15.2, -5.69, -5.72], ["Rh", 17.09, -3.82, -5.7], ["Rh", 9.49, -13.3, -3.83], ["Rh", 11.44, -11.42, -3.82], ["Rh", 13.3, -9.5, -3.8], ["Rh", 15.2, -7.61, -3.82], ["Rh", 17.08, -5.67, -3.82], ["Rh", 9.48, -15.2, -1.92], ["Rh", 13.29, -11.41, -1.9], ["Rh", 15.2, -11.44, 0.01], ["Rh", 19.01, -7.63, 0.0], ["Rh", 5.68, -7.62, -9.5], ["Rh", 9.52, -3.79, -9.48], ["Rh", 5.7, -9.5, -7.61], ["Rh", 7.6, -7.63, -7.6], ["Rh", 9.5, -5.69, -7.63], ["Rh", 11.4, -3.79, -7.61], ["Rh", 13.3, -1.92, -7.59], ["Rh", 15.2, -0.02, -7.59], ["Rh", 5.72, -11.38, -5.73], ["Rh", 7.59, -9.52, -5.74], ["Rh", 9.49, -7.61, -5.73], ["Rh", 13.33, -3.77, -5.74], ["Rh", 15.2, -1.9, -5.7], ["Rh", 7.58, -11.42, -3.83], ["Rh", 11.39, -7.62, -3.81], ["Rh", 15.19, -3.8, -3.84], ["Rh", 7.59, -13.33, -1.91], ["Rh", 11.45, -9.49, -1.91], ["Rh", 13.32, -7.64, -1.91], ["Rh", 15.19, -5.73, -1.91], ["Rh", 7.6, -15.21, -0.01], ["Rh", 9.48, -13.34, 0.01], ["Rh", 11.45, -11.42, 0.01], ["Rh", 13.29, -9.5, 0.01], ["Rh", 15.2, -7.61, 0.02], ["Rh", 17.11, -5.74, 0.01], ["Rh", 13.32, -11.39, 1.88], ["Rh", 15.19, -9.5, 1.91], ["Rh", 17.1, -7.65, 1.89], ["Rh", 3.78, -7.61, -7.61], ["Rh", 5.67, -5.71, -7.61], ["Rh", 7.61, -3.81, -7.63], ["Rh", 5.67, -7.63, -5.75], ["Rh", 9.5, -3.78, -5.71], ["Rh", 11.4, -1.89, -5.72], ["Rh", 13.29, -0.01, -5.7], ["Rh", 5.69, -9.53, -3.86], ["Rh", 9.5, -5.71, -3.81], ["Rh", 13.32, -1.9, -3.84], ["Rh", 15.19, 0.0, -3.81], ["Rh", 5.7, -11.4, -1.91], ["Rh", 9.54, -7.61, -1.9], ["Rh", 13.35, -3.78, -1.92], ["Rh", 11.39, -7.63, 0.0], ["Rh", 7.59, -13.35, 1.91], ["Rh", 11.44, -9.47, 1.9], ["Rh", 13.31, -7.64, 1.92], ["Rh", 17.11, -3.78, 1.89], ["Rh", 13.32, -9.48, 3.8], ["Rh", 15.2, -7.63, 3.84], ["Rh", 3.78, -5.72, -5.75], ["Rh", 5.68, -3.79, -5.71], ["Rh", 3.79, -7.6, -3.87], ["Rh", 7.63, -3.76, -3.82], ["Rh", 9.49, -1.88, -3.82], ["Rh", 11.42, -0.01, -3.84], ["Rh", 13.31, 1.88, -3.78], ["Rh", 9.45, -3.78, -1.9], ["Rh", 13.29, 0.02, -1.9], ["Rh", 5.67, -9.51, 0.03], ["Rh", 9.5, -5.71, 0.02], ["Rh", 13.28, -1.89, 0.01], ["Rh", 7.59, -9.48, 1.94], ["Rh", 9.52, -7.61, 1.93], ["Rh", 15.22, -1.9, 1.91], ["Rh", 7.6, -11.38, 3.81], ["Rh", 9.5, -9.48, 3.81], ["Rh", 11.4, -7.62, 3.82], ["Rh", 13.3, -5.71, 3.85], ["Rh", 15.19, -3.8, 3.82], ["Rh", 13.28, -7.58, 5.68], ["Rh", 15.17, -5.7, 5.71], ["Rh", 15.19, 1.86, -5.69], ["Rh", 5.69, -1.88, -3.8], ["Rh", 7.6, 0.02, -3.8], ["Rh", 3.78, -5.71, -1.9], ["Rh", 7.61, -1.91, -1.94], ["Rh", 13.31, 3.79, -1.88], ["Rh", 3.83, -7.57, 0.05], ["Rh", 5.68, -5.68, 0.05], ["Rh", 7.63, -3.8, 0.04], ["Rh", 9.48, -1.92, 0.02], ["Rh", 11.42, 0.01, 0.02], ["Rh", 13.3, 1.95, 0.01], ["Rh", 5.69, -7.6, 1.9], ["Rh", 7.62, -5.67, 1.9], ["Rh", 9.49, -3.78, 1.92], ["Rh", 11.37, -1.89, 1.9], ["Rh", 5.73, -9.51, 3.8], ["Rh", 9.5, -5.7, 3.82], ["Rh", 11.37, -3.81, 3.84], ["Rh", 15.23, 0.04, 3.81], ["Rh", 5.71, -11.39, 5.71], ["Rh", 7.61, -9.52, 5.72], ["Rh", 9.51, -7.6, 5.72], ["Rh", 11.4, -5.7, 5.7], ["Rh", 13.3, -3.81, 5.72], ["Rh", 15.21, -1.92, 5.72], ["Rh", 11.39, -7.56, 7.59], ["Rh", 13.29, -5.69, 7.6], ["Rh", 15.19, -3.8, 7.62], ["Rh", 1.88, -3.8, -1.92], ["Rh", 3.76, -1.85, -1.91], ["Rh", 5.7, 0.01, -1.92], ["Rh", 9.49, 1.95, 0.02], ["Rh", 11.4, 3.82, 0.02], ["Rh", 3.81, -5.68, 1.93], ["Rh", 5.71, -3.81, 1.92], ["Rh", 7.6, -1.94, 1.92], ["Rh", 11.4, 1.94, 1.89], ["Rh", 5.7, -5.65, 3.79], ["Rh", 7.6, -3.82, 3.79], ["Rh", 9.54, -1.93, 3.8], ["Rh", 11.37, 0.03, 3.81], ["Rh", 7.62, -5.66, 5.72], ["Rh", 9.51, -3.81, 5.7], ["Rh", 11.36, -1.92, 5.73], ["Rh", 5.71, -9.5, 7.64], ["Rh", 7.61, -7.61, 7.6], ["Rh", 9.52, -5.7, 7.58], ["Rh", 1.9, -1.88, 0.01], ["Rh", 3.8, 0.01, -0.01], ["Rh", 5.72, 1.89, -0.02], ["Rh", 1.89, -3.75, 1.93], ["Rh", 3.79, -1.87, 1.93], ["Rh", 5.69, 0.0, 1.91], ["Rh", 3.8, -3.79, 3.78], ["Rh", 3.79, -5.67, 5.7], ["Rh", 3.8, -7.6, 7.63], ["Rh", 13.3, 5.69, 0.01], ["Pd", 17.09, -7.6, -5.71], ["Pd", 18.99, -7.61, -3.8], ["Pd", 11.4, -7.61, -7.62], ["Pd", 11.41, -9.51, -5.72], ["Pd", 11.42, -13.32, -1.91], ["Pd", 15.2, -9.53, -1.91], ["Pd", 17.09, -7.61, -1.91], ["Pd", 17.11, -9.53, 0.01], ["Pd", 7.6, -5.72, -9.5], ["Pd", 11.4, -5.71, -5.72], ["Pd", 9.51, -9.53, -3.81], ["Pd", 13.32, -5.71, -3.81], ["Pd", 9.52, -11.43, -1.91], ["Pd", 17.1, -3.82, -1.91], ["Pd", 7.61, -5.69, -5.73], ["Pd", 7.6, -7.62, -3.83], ["Pd", 11.4, -3.78, -3.81], ["Pd", 7.57, -9.51, -1.91], ["Pd", 11.39, -5.71, -1.91], ["Pd", 15.21, -1.88, -1.92], ["Pd", 7.58, -11.42, 0.0], ["Pd", 9.52, -9.51, 0.0], ["Pd", 13.3, -5.73, -0.02], ["Pd", 15.21, -3.8, 0.0], ["Pd", 9.5, -11.41, 1.9], ["Pd", 15.2, -5.73, 1.93], ["Pd", 17.1, -5.71, 3.82], ["Pd", 7.61, -1.89, -5.71], ["Pd", 5.68, -5.69, -3.83], ["Pd", 5.67, -7.59, -1.91], ["Pd", 7.62, -5.69, -1.9], ["Pd", 11.41, -1.88, -1.91], ["Pd", 7.6, -7.6, 0.03], ["Pd", 11.4, -3.79, -0.01], ["Pd", 15.19, 0.01, 0.02], ["Pd", 5.69, -11.42, 1.91], ["Pd", 11.39, -5.73, 1.92], ["Pd", 13.29, -3.79, 1.93], ["Pd", 17.1, -3.81, 5.73], ["Pd", 3.78, -3.79, -3.8], ["Pd", 5.71, -3.79, -1.9], ["Pd", 9.5, 0.01, -1.9], ["Pd", 11.4, 1.91, -1.9], ["Pd", 13.3, 0.01, 1.92], ["Pd", 7.6, -7.58, 3.81], ["Pd", 13.29, -1.9, 3.82], ["Pd", 3.78, -3.78, 0.01], ["Pd", 5.7, -1.89, 0.01], ["Pd", 7.6, 0.01, 0.01], ["Pd", 9.51, 0.02, 1.9], ["Pd", 3.8, -7.6, 3.8], ["Pd", 5.71, -7.58, 5.72]]}, "run_times": ["relaxations with the learned potential PET-MAD, and not DFT, 4 runs (208 atoms): 32 to 41 s each on 4 vCPUs (AMD EPYC).", "PBEsol test for moments, in VASP, 3 runs (208 atoms): 2,314 to 4,174 s each on 32 vCPUs (AMD EPYC).", "PBEsol relaxation, in VASP, 4 runs (208 atoms): 1,520 to 3,076 s each on 32 vCPUs (AMD EPYC, Intel Xeon).", "r²SCAN single point with optical matrix elements, in VASP, 6 runs (208 atoms): 2,583 to 8,688 s each on 32 vCPUs (AMD EPYC, Intel Xeon).", "PBEsol single point with optical matrix elements, in VASP, 6 runs (208 atoms): 1,540 to 5,532 s each on 32 vCPUs (AMD EPYC, Intel Xeon).", "LDA single point with optical matrix elements, in VASP, 6 runs (208 atoms): 1,987 to 4,048 s each on 32 vCPUs (AMD EPYC)."]}